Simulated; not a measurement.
{"formula": "PaHI2", "space_group": "P6_3/mmc", "property": "band gap", "method": {"name": "HSE06, without phonons or spin–orbit coupling", "program": "dft", "known_error": "We have no test on such magnets, and in our tests on four magnetic dioxides of actinides HSE06 missed the measured gap by 0.3 eV on average."}, "notes": ["HSE06 with spin–orbit coupling isn't set up here for magnets.", "Spin–orbit coupling, which is left out, splits a partly filled f shell, and may change this gap markedly.", "The remaining notes are on the crystal's structure and ground state.", "Few compounds of Pa have been made, so a missing competing phase is likelier than usual.", "A partly filled 5f shell has several states in r²SCAN, and a calculation can end in one that is up to 0.1 eV per atom above the lowest, with another gap and another ranking of the magnetic orders. In our tests, r²SCAN's volumes for metals with moments on uranium, plutonium or americium ran from 6% too small to 15% too large.", "The ground state's moments on protactinium are the spins alone, without the orbital moments that spin–orbit coupling brings. The real moments on protactinium, and their order, may be quite different, and in many such metals they vanish.", "DFT can miss strong correlation in the 5f bands of protactinium, so the real states at the Fermi level may be quite different.", "Without a U, r²SCAN+rVV10 can turn an insulating oxide or halide with moments into a metal.", "r²SCAN+rVV10 can give a metal moments that are too large, or that the real one lacks, and can choose the wrong order."], "caution": "Some of these results are doubtful; see the notes after them.", "structure": {"cell": {"a": 3.985, "c": 15.889}, "sites": [["Pa", "2b", 0, 0, 0.25], ["H", "2c", "1/3", "2/3", 0.25], ["I", "4f", "1/3", "2/3", 0.6094]], "relaxed_in": "r²SCAN+rVV10", "starting_structure": "a calculated one from the Alexandria database"}, "values": {"band_gap_eV": 0.38, "gap_type": "direct", "valence_top_at": "Γ", "conduction_bottom_at": "Γ", "least_direct_gap_eV": 0.38, "band_gap_with_spin_orbit_eV": null}, "ground_state": {"method": "r²SCAN+rVV10", "program": "dft", "energy_above_hull_meV_per_atom": 0, "band_gap_eV": 0.0, "band_gap_with_spin_orbit_eV": 0.0, "magnetic_order": "antiferromagnetic", "kind_of_order_is_decided_in_this_method": false}, "notes_on_the_results": {"notes": ["The valence bands are as high at A, to within 0.01 eV.", "HSE06's state is the lower of two that were found with the d or f orbitals filled differently, by 4 meV per atom.", "The remaining notes are on the crystal's structure and ground state.", "The magnetic order is undecided, since the lowest states are too close to rank with confidence."]}, "run_times": {"this_property": ["HSE06 single point with band energies, 3 runs (8 atoms, 98 k-points, spin-polarised): from 3.9 min (bands at 5 k-points) to 13 min (bands at 10 k-points) on 16 vCPUs (Intel Xeon), summing to 27 min.", "PBEsol+U single point, 2 runs (8 atoms, 16 k-points, spin-polarised): 12 to 17 s each on 4 vCPUs (Intel Xeon).", "PBEsol+U search for the lowest filling of the orbitals (8 atoms, 16 k-points, spin-polarised, light settings): 48 s on 4 vCPUs (Intel Xeon).", "Together these used 7.3 vCPU-hours."]}}